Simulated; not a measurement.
{"formula": "SrGa2O4", "space_group": "P2_1/c", "property": "point defect", "of": {"defect": "Mg on Ga's site", "site": ["Ga", "4e", 0.3043, 0.5948, 0.8901]}, "method": {"name": "HSE06 supercell at one k-point, with the atoms held where r²SCAN left them after a search in PBEsol, and corrected for its size", "program": "VASP 6.6.1, with our DFT code for the band gap and the permittivities, and pydefect 0.10.1 for the correction", "known_error": "Only two deep acceptors' levels were checked, which were 0.06 and 0.13 eV deeper than measured."}, "notes": ["The remaining notes are on the crystal's structure and ground state.", "The gap in r²SCAN is typically 20 to 30% too narrow, by our tests."], "caution": "Some of these results are doubtful; see the notes after them.", "values": {"stable_charges": null, "transition_levels": null}, "structure": {"cell": {"a": 8.387, "b": 8.99, "c": 10.687, "beta": 93.98}, "sites": [["Sr", "4e", 0.0041, 0.2119, 0.3692], ["Sr", "4e", 0.4639, 0.7374, 0.151], ["Ga", "4e", 0.1777, 0.0559, 0.1402], ["Ga", "4e", 0.2201, 0.5645, 0.3697], ["Ga", "4e", 0.2945, 0.1078, 0.6206], ["Ga", "4e", 0.3043, 0.5948, 0.8901], ["O", "4e", 0.0212, 0.0114, 0.8203], ["O", "4e", 0.1524, 0.2439, 0.076], ["O", "4e", 0.2173, 0.5647, 0.0419], ["O", "4e", 0.2261, 0.7495, 0.2926], ["O", "4e", 0.2594, 0.5859, 0.5395], ["O", "4e", 0.2829, 0.0792, 0.2983], ["O", "4e", 0.3516, 0.0585, 0.7859], ["O", "4e", 0.4903, 0.161, 0.5669]], "relaxed_in": "r²SCAN", "starting_structure": "a calculated one from the Materials Project"}, "ground_state": {"method": "r²SCAN", "program": "our DFT code", "energy_above_hull_meV_per_atom": 0, "magnetic_order": "none"}, "notes_on_the_results": {"notes": ["Charges from +1 to −1 were calculated, in a supercell of 112 atoms whose images lie 12.3 Å apart. There, at one mean-value k-point, away from Γ, VASP relaxed twelve defect structures with PBEsol, and then, with r²SCAN, the best at each charge that the defect held. A relaxation stops, often at its first step in the second functional, once it is predicted to gain under 4 meV more in the first or 8 meV in the second, and that gain is counted. One that runs out of steps may have up to 50 meV left. The size correction (after Kumagai and Oba) uses a static permittivity of 8.4 to 11.0 by axis. Of three sites it is on the one that is lowest at a charge of −1, by 0.01 and 0.02 eV in PBEsol. Its other charges were started only there, and on another site its levels may differ. Of the four sites that Ga has, only three were calculated.", "VASP then ran HSE06 on three of the defect's structures and on the perfect cell, with the atoms held. Those are the states that were stable in r²SCAN or might become so, and the hybrid hasn't tested any other charge. The valence-band top is the perfect cell's highest level, moved by r²SCAN's step from its k-point to the true top, and the gap of 4.9 eV is HSE06's by our DFT code.", "Its levels in HSE06 aren't settled, since not every run finished soundly.", "Counting from the valence-band top, the study from r²SCAN's energies, in the same gap, has (+1/0) at 0.22 eV; (0/−1) at 1.47 eV. Not all of that study's levels are settled.", "These further numbers aren't settled. By HSE06's own states, at 0 and −1, (0/−1) lies 1.42 eV above the valence-band top."]}, "run_times": {"this_property": ["Our DFT code, r²SCAN single point (56 atoms, 12 k-points): 14 s on 16 vCPUs (AMD EPYC).", "Our DFT code, HSE06 single point (56 atoms, 8 k-points): 3.0 min on 32 vCPUs (AMD EPYC).", "Our DFT code, r²SCAN single point with band energies (56 atoms, 30 k-points, bands at 4 k-points): 21 s on 16 vCPUs (AMD EPYC).", "Our DFT code, r²SCAN DFPT Γ-point phonons, permittivity and Born charges with their ground state (56 atoms, 12 k-points, further k-points of its own for the field's response): 7.0 min on 16 vCPUs (AMD EPYC).", "pydefect, finite-size charge corrections, 12 runs: 2 to 3 s each on 4 vCPUs, summing to 28 s.", "Its runs, timed or not, include those on the perfect crystal, and the semilocal search for the defect's structures."]}}